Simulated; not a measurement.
{"formula": "CaMgNi4", "space_group": "F-43m", "property": "surface energy and work function", "of": {"face": "(1 1 1)", "terminations": ["half a plane of Ni, with Ca at 0.51 Å beneath it as cut", "half a plane of Ni, with Mg at 0.49 Å beneath it as cut"]}, "method": {"name": "r²SCAN on a slab", "program": "dft", "known_error": "In our r²SCAN tests on four faces of Fe and Ni, work functions were 0.25 to 1.0 eV too low, and Fe's mean surface energy matched measurement; other magnets' are untested."}, "notes": ["The slab was started in the crystal's magnetic order, and no other was tried at the face.", "The surface stress is rough: in our test on one face of a metal, it went from 0.8 to 1.9 N/m with the mesh and the thickness.", "The moments are sizes, for each element's outermost atoms, however deep those lie. Each is within a sphere whose radius is about 0.4 of its atom's shortest bond, so a change in that bond at the face changes the value by that alone.", "The cut leaves half of one plane on each side, and a face that ends in a whole plane can have very different values.", "The cut breaks 21.5 Ca–Ni (2.88 Å), 21.5 Mg–Ni (2.88 Å), 14.4 Ca–Mg (3.01 Å) and 14.4 Ni–Ni (2.44 to 2.47 Å) bonds per nm², for the two new faces together.", "The slab's two sides differ, so its energy and stress are their means, and any pair of numbers is in the order of the terminations.", "The slab is bare and stoichiometric. A learned potential (PET-OMat) chose its cut and starting positions, from which r²SCAN relaxed it, with its middle held. A reconstruction may have been missed, and no other thickness was tried."], "caution": "The crystal's structure or ground state is in some doubt; see the notes after the results.", "values": {"mean_surface_energy_J_per_m2": 1.51, "work_function_eV": [2.7, 3.46], "mean_tensile_surface_stress_averaged_over_directions_N_per_m": 2.3, "outer_atoms_move_out_from_slab_middle_A": [{"Ni": -0.22}, {"Ni": -0.17}], "moment_within_spheres_of_topmost_atoms_μB": [{"Ni": 0.51}, {"Ni": 0.63}], "their_moment_within_spheres_in_the_crystal_μB": [{"Ni": 0.39}, {"Ni": 0.39}]}, "structure": {"cell": {"a": 6.946}, "sites": [["Ca", "4a", 0, 0, 0], ["Mg", "4c", 0.25, 0.25, 0.25], ["Ni", "16e", 0.6242, 0.6242, 0.6242]], "relaxed_in": "r²SCAN", "starting_structure": "a calculated one from the Materials Project", "slab": {"atoms": 36, "thickness_A": 12.0, "surface_cell": {"a": 4.91, "b": 8.51, "gamma": 90.0}}}, "ground_state": {"method": "r²SCAN", "program": "dft", "energy_above_hull_meV_per_atom": 7, "magnetic_order": "ferromagnetic"}, "notes_on_the_results": {"notes": ["Another cut of this face gives 1.52 J/m², as the mean of its two sides.", "The remaining notes are on the crystal's structure and ground state.", "DFT often gives a metal weak moments that the real one lacks, so this one's may not be real."]}, "run_times": {"this_property": ["The learned potential PET-OMat, first guess at the structure, which DFT may not use (6 atoms): 14 s on 4 vCPUs (Intel Xeon).", "The learned potential PET-OMat, screening and relaxations of candidate slabs, 3 runs (at most 96 atoms): from 33 s (1 face) to 1.9 min (7 faces) on 16 vCPUs, summing to 3.1 min.", "r²SCAN relaxation in a fixed cell, 7 runs (spin-polarised, cell with vacuum, 4 steps): from 29 s (18 atoms, 64 k-points) to 4.1 min (36 atoms, 40 k-points) on 16 vCPUs (AMD EPYC), summing to 18 min.", "r²SCAN single point, 11 runs (spin-polarised): from 52 s (18 atoms, 121 k-points, cell with vacuum) to 5.0 min (36 atoms, 66 k-points, cell with vacuum) on 16 vCPUs (AMD EPYC), summing to 29 min.", "r²SCAN single point, 2 runs (6 atoms, spin-polarised): 2.6 min (2,057 k-points) and 2.8 min (2,299 k-points) on 4 vCPUs (AMD EPYC).", "Together these used 14 vCPU-hours.", "These runs were for 7 cuts of its faces together."]}}